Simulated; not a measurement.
{"formula": "Zr6Rh5Au", "space_group": "Immm", "property": "electric field gradients and quadrupole couplings", "method": {"name": "r²SCAN", "program": "dft", "known_error": "These runs use's own PAW data, which differ from the ground state's."}, "notes": ["The gradients are for atoms at rest. Vzz is the tensor's principal value of largest size. A coupling is the size of eQVzz/h, for the isotope's tabulated quadrupole moment Q (Stone, IAEA, INDC(NDS)-0833, 2021). A site's number counts its element's sites in the structure's order.", "Spin–orbit coupling is left out, which can move the gradients at and beside Au. In our tests it moved some heavy elements' by next to nothing, and Bi's in Bi₂Se₃ by over half."], "caution": "Some of these results are doubtful; see the notes after them.", "values": {"sites": {"Zr1": {"Vzz_1e21_V_per_m2": -0.78, "asymmetry": 0.74, "isotope": "91Zr", "quadrupole_coupling_size_MHz": 3.3, "highest_NQR_line_MHz": 0.911}, "Zr2": {"Vzz_1e21_V_per_m2": -1.02, "asymmetry": 0.02, "isotope": "91Zr", "quadrupole_coupling_size_MHz": 4.36, "highest_NQR_line_MHz": 1.31}, "Rh1": {"Vzz_1e21_V_per_m2": 1.82, "asymmetry": 0.48}, "Rh2": {"Vzz_1e21_V_per_m2": 1.0, "asymmetry": 0.2}, "Rh3": {"Vzz_1e21_V_per_m2": 2.73, "asymmetry": 0.59}, "Au": {"Vzz_1e21_V_per_m2": -4.12, "asymmetry": 0.3, "Vzz_axis": "along b", "isotope": "197Au", "quadrupole_coupling_size_MHz": 54.5, "highest_NQR_line_MHz": 27.7}}}, "structure": {"cell": {"a": 4.61, "b": 6.728, "c": 14.023}, "sites": [["Zr", "4g", 0, 0.2444, 0], ["Zr", "8l", 0, 0.2506, 0.3314], ["Rh", "2b", 0, 0.5, 0.5], ["Rh", "4i", 0, 0, 0.161], ["Rh", "4j", 0.5, 0, 0.3215], ["Au", "2c", 0.5, 0.5, 0]], "relaxed_in": "r²SCAN", "starting_structure": "a calculated one from the Alexandria database"}, "ground_state": {"method": "r²SCAN", "program": "dft", "energy_above_hull_meV_per_atom": 101, "magnetic_order": "none"}, "notes_on_the_results": {"notes": ["At Au, a coarser mesh of k-points changes the gradient by 8%.", "By Löwdin's projections in the DFT code, Au's d orbitals hold 9.52 electrons, and dxy + dx²−y² − (dxz + dyz)/2 − dz² is +0.01, with z along the axis of Vzz. These counts move charge from anions to cations, so they compare only between sites with like neighbours, and to about 0.03 electron. A positive imbalance makes Vzz more positive, but uneven p orbitals, which aren't counted, often outweigh it.", "The gradient at Au is less sure than the known error says. Those of linear gold(I) were 11 to 38% too small, and those of square-planar gold(III) up to 1.9 mm/s off, most of all where the measured one is near zero.", "At Zr1, Zr2, Rh1, Rh2 and Rh3, a coarser mesh of k-points may change the gradient by up to a quarter, or by 0.04 × 10²¹ V/m² where it is small."]}, "run_times": {"this_property": ["r²SCAN single point with electric field gradients (12 atoms, 960 k-points): 2.1 min on 4 vCPUs (Intel Xeon).", "r²SCAN single point with electric field gradients on a coarser k-mesh as a check (12 atoms, 432 k-points): 28 s on 4 vCPUs (Intel Xeon).", "r²SCAN single point (12 atoms, 432 k-points): 34 s on 16 vCPUs (Intel Xeon).", "Together these used 19 vCPU-minutes."]}}